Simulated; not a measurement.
{"formula": "NiCu", "space_group": "Pmmn", "property": "magnetic ground state among collinear orders", "method": {"name": "r²SCAN", "program": "dft", "known_error": "On metals of V to Ni other than oxides and halides in our tests, it told rightly whether a magnet has a net moment or is an antiferromagnet in 82 of 96, made strong magnets' net moments 14% too large on average, and gave moments to 13 of 22 that have no magnetic order. Its competing phases and elements may have used one too. Put on one zero, their energies agreed within 0.13 meV per atom in nine of ten, but about one magnetic run in fifty ended in another state."}, "notes": ["The moments are spins alone, and a site's is that within a sphere whose radius is about 0.4 of its atom's shortest bond.", "r²SCAN can give a metal moments that are too large, or that the real one lacks, and can choose the wrong order."], "caution": "Some of these results are doubtful; see the notes after them.", "structure": {"origin_choice": 2, "cell": {"a": 2.492, "b": 3.501, "c": 5.01}, "sites": [["Ni", "2a", 0.25, 0.25, 0.1173], ["Cu", "2a", 0.25, 0.25, 0.6258]], "relaxed_in": "r²SCAN", "starting_structure": "a calculated one from the Alexandria database"}, "values": {"magnetic_order": "antiferromagnetic", "kind_of_order_is_decided_in_this_method": false, "net_moment_μB_per_formula_unit": 0.0, "site_moments_μB": {"Ni": [0.59, -0.59]}, "list_of_orders": [{"order": "the ground state's order (spins opposed in none of the Ni–Ni pairs at 2.45 Å, all at 4.40 Å, none at 4.99 Å and all at 5.02 Å)", "energy_meV_per_magnetic_atom": -4.5}, {"order": "parallel spins", "energy_meV_per_magnetic_atom": 0}, {"order": "spins opposed in half of the Ni–Ni pairs at 2.45 Å, half at 4.40 Å, none at 4.99 Å and all at 5.02 Å (0.4 μB on Ni)", "energy_meV_per_magnetic_atom": 15.9}, {"order": "spins opposed in 1/4 of the Ni–Ni pairs at 2.45 Å, 3/4 at 4.40 Å, all at 4.99 Å and all at 5.02 Å (0.4 μB on Ni)", "energy_meV_per_magnetic_atom": 16.6}]}, "ground_state": {"method": "r²SCAN", "program": "dft", "energy_above_hull_meV_per_atom": 49}, "notes_on_the_results": {"notes": ["By their coarse meshes of k-points, the list's energies can be several meV off.", "Another structure of this formula, one from the Materials Project in space group R-3m, lies 10 meV per atom below the crystal.", "The magnetic order is undecided, since the lowest states are too close to rank with confidence. One of them has a net moment of 0.5 μB per formula unit, and the values are for another. Spins are parallel out to 4.29 Å, and opposed in all of the Ni–Ni pairs at 4.40 Å and in none at 4.98 Å. The spins form (001) layers 1.2 to 3.8 Å apart, two up and two down.", "This is the lowest state found from 12 collinear starts. The list's distances and energies, per Ni, are from rougher runs with fewer k-points, on the structure relaxed from parallel spins. With the two compared states relaxed and with the full k-points, this state lies 2.7 meV per Ni below parallel spins. The list leaves out further states, from +16.9 up."]}}